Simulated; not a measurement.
{"formula": "Cs2HgSn3S8", "space_group": "P2_12_12_1", "property": "spin–orbit splittings at the band edges", "method": {"name": "r²SCAN with spin–orbit coupling", "program": "dft", "known_error": "In our tests on 11 semiconductors with no atom heavier than tellurium, r²SCAN's split-off energies were typically 5% under the measured ones (in Carrier and Wei, arXiv:cond-mat/0403409), while its gaps are usually too narrow, and its spin splittings have had only one test against measurement (Sakano et al., arXiv:1205.3005)."}, "notes": ["The bands, and so the gap, were made self-consistent with spin–orbit coupling, with no atom moved.", "The remaining notes are on the crystal's structure and ground state.", "The gap in r²SCAN+rVV10 is typically 20 to 30% too narrow, by our tests."], "structure": {"cell": {"a": 7.676, "b": 12.216, "c": 17.966}, "sites": [["Cs", "4a", 0.2353, 0.1836, 0.1594], ["Cs", "4a", 0.2468, 0.1297, 0.5515], ["Hg", "4a", 0.0262, 0.9956, 0.3488], ["Sn", "4a", 0.0147, 0.4787, 0.653], ["Sn", "4a", 0.2318, 0.4242, 0.9845], ["Sn", "4a", 0.2364, 0.4487, 0.322], ["S", "4a", 0.0059, 0.1013, 0.7385], ["S", "4a", 0.0018, 0.614, 0.5518], ["S", "4a", 0.0246, 0.8815, 0.2283], ["S", "4a", 0.0334, 0.8687, 0.4617], ["S", "4a", 0.2305, 0.8625, 0.8528], ["S", "4a", 0.2316, 0.6282, 0.1594], ["S", "4a", 0.2365, 0.6178, 0.9506], ["S", "4a", 0.2421, 0.6422, 0.3575]], "relaxed_in": "r²SCAN+rVV10", "starting_structure": "a measured one from the Crystallography Open Database"}, "values": {"r²SCAN_gap_without_the_coupling_eV": 2.02, "r²SCAN_gap_with_the_coupling_eV": 2.02, "valence_top_at": "Γ", "conduction_bottom_at": "Γ", "valence_spin_splitting_meV": 0, "valence_spin_splitting_coefficient_α_eV_Å": "under 0.05", "conduction_spin_splitting_meV": 0, "conduction_spin_splitting_coefficient_α_eV_Å": "under 0.05"}, "measured": ["Measured: band gap 2.72 eV (orthorhombic)."], "ground_state": {"method": "r²SCAN+rVV10", "program": "dft", "energy_above_hull_meV_per_atom": 3, "magnetic_order": "none"}, "notes_on_the_results": {"notes": ["Without the coupling, neither edge is a threefold level that lies clear of the other bands, so no split-off energy is given.", "Spins at the valence edge: the band's two branches lie within 1 meV of each other. Near Γ they have no splitting that is linear in k, or one with a coefficient under 0.05 eV Å. The fit gives about 0.021, which is too small to be resolved here.", "Spins at the conduction edge: the band's two branches lie within 1 meV of each other. Near Γ they have no splitting that is linear in k, or one with a coefficient under 0.05 eV Å."]}, "run_times": {"this_property": ["r²SCAN single point, 2 runs (56 atoms): 14 s (8 k-points) and 76 s (45 k-points) on 16 vCPUs.", "r²SCAN single point with band energies, 2 runs (56 atoms, 8 k-points): 43 s (bands at 4 k-points) and 67 s (bands at 27 k-points) on 16 vCPUs.", "r²SCAN+SOC single point with band energies (56 atoms, 8 k-points, with a search for the band edges over many further k-points): 13 min on 16 vCPUs (AMD EPYC).", "Together these used 4.4 vCPU-hours."]}}